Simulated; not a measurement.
{"material": "amorphous Ba₀.₇Hf₀.₃O₀.₇₉N₀.₃₄ on 4H-SiC", "family": "amorphous insulators on GaN and silicon carbide", "design": {"channel": "4H-SiC", "host": "Ba", "guest": "Hf", "share": 0.3, "nitrogen": 0.3}, "what": "one cell of amorphous Ba₀.₇Hf₀.₃O₀.₇₉N₀.₃₄", "formula": "Ba30Hf13N14O35", "method": "Quenched from the melt with the learned potential PET-MAD, which also gave the vibrations, and relaxed with its cell in r²SCAN (our DFT code). The gap with vibrations is from one snapshot, so its difference from the gap at rest is noisy. A gap is at Γ. It passes over one filled level for every 20 anions, and up to as many empty ones that are spread over fewer than ten atoms. The optical permittivity is from r²SCAN in VASP.", "check_against_measurements": {"summary": "Barriers for holes were compared with 18 photoemission values from three groups, mostly of simple oxides on GaN. A change of insulator within one group's values was 0.63 eV off, against 1.03 eV for predicting no change, but among the metal oxides alone it was hardly better than predicting no change. Barriers for electrons failed the same check (1.6 eV off, no better than no change), and oxynitrides, the interface's own dipole and the other properties are unchecked.", "properties": {"barrier for holes": {"bar": "missed, with an error in a change of 0.63 eV, where 0.5 was allowed and predicting no change gives 1.03", "least_change_taken_as_resolved": "0.65 eV"}}, "failed": {"barrier for electrons": "an error in a change of 1.63 eV, against a bar of 0.50 and 1.60 for predicting no change"}}, "known_limit": "Against 12 measured cases on GaN and SiC, ten of this method's conduction edges were within about 0.8 eV, as often high as low. MgO's was about 3 eV too low, and that of an oxide of Al and Ti 1.5 eV too high. So a change in the barrier for electrons between insulators was no better than predicting none.", "caveats": ["By our own rule, a cell is partly crystallised if its cations' strongest Bragg peak is over half a perfect crystal's. Glassy ones have 0.15 to 0.4 of it, and some lie between.", "The hybrid's gaps of these glasses can miss those of real films by about 2 eV either way. Silica's is 9.9 eV against a measured 8.9 (Afanas'ev and Stesmans, 2000), and MgO's barriers on GaN are 2.3 eV for holes and 0.1 for electrons, against a measured 1.2 and 2.8 (Supardan and colleagues, 2019)."], "quench_ps": 13.8, "partly_crystallised": false, "gap_ev": {"r2scan": 1.889, "hse06": 2.595, "dielectric_dependent_pbe0": 3.383, "dielectric_dependent_pbe0_with_vibrations": 3.227}, "cations": {"Ba": {"anions_around": 4.9, "median_bond_angstrom": 2.711}, "Hf": {"anions_around": 4.231, "median_bond_angstrom": 2.024}}, "largest_force_left_ev_angstrom": 0.052, "structure_from_learned_potential": {"lattice_angstrom": [[12.69, 0.0, 0.0], [0.0, 12.69, 0.0], [0.0, 0.0, 12.69]], "sites_fractional": [["Ba", 0.5213, 0.1294, 0.542], ["Hf", 0.6511, 0.0467, 0.3192], ["Ba", 0.2209, 0.9608, 0.5545], ["Ba", 0.3143, 0.7265, 0.8986], ["Hf", 0.3418, 0.4163, 0.4842], ["Ba", 0.3061, 0.2462, 0.7111], ["Ba", 0.9525, 0.4504, 0.0439], ["Ba", 0.2211, 0.523, 0.1823], ["N", 0.8129, 0.0382, 0.6041], ["Ba", 0.1681, 0.9685, 0.8373], ["N", 0.3421, 0.0014, 0.9828], ["O", 0.3576, 0.5695, 0.0279], ["Ba", 0.6314, 0.3855, 0.4327], ["Hf", 0.0361, 0.2242, 0.8857], ["N", 0.5779, 0.9301, 0.6776], ["N", 0.9624, 0.113, 0.7944], ["O", 0.0894, 0.3661, 0.165], ["Ba", 0.3716, 0.2374, 0.2576], ["N", 0.6439, 0.9282, 0.4245], ["Hf", 0.4481, 0.8311, 0.6558], ["Ba", 0.6875, 0.7643, 0.8037], ["N", 0.4917, 0.6957, 0.7261], ["Ba", 0.1074, 0.3019, 0.4208], ["O", 0.7387, 0.0278, 0.192], ["O", 0.5043, 0.0698, 0.2743], ["Hf", 0.2835, 0.1423, 0.0195], ["Hf", 0.7017, 0.9261, 0.5738], ["O", 0.6617, 0.1206, 0.9501], ["Ba", 0.7385, 0.1587, 0.7649], ["Ba", 0.4242, 0.8837, 0.3268], ["O", 0.0125, 0.3744, 0.8445], ["Ba", 0.4577, 0.0444, 0.8113], ["O", 0.4525, 0.3052, 0.4776], ["Ba", 0.3103, 0.4227, 0.9252], ["O", 0.4439, 0.421, 0.7726], ["O", 0.1394, 0.8209, 0.9505], ["Ba", 0.4797, 0.6414, 0.1684], ["Ba", 0.5296, 0.0042, 0.0746], ["O", 0.9828, 0.1755, 0.283], ["Ba", 0.8394, 0.0302, 0.9924], ["O", 0.9435, 0.6269, 0.756], ["O", 0.7887, 0.8394, 0.9578], ["O", 0.4028, 0.2455, 0.0461], ["O", 0.6934, 0.1851, 0.3739], ["N", 0.9745, 0.4148, 0.5357], ["O", 0.9722, 0.833, 0.2066], ["N", 0.8273, 0.4166, 0.3269], ["N", 0.195, 0.1964, 0.8933], ["O", 0.5604, 0.4929, 0.6096], ["O", 0.1796, 0.8917, 0.37], ["Ba", 0.1068, 0.4848, 0.6989], ["Ba", 0.5936, 0.3074, 0.9829], ["O", 0.3327, 0.8806, 0.7441], ["Ba", 0.8055, 0.2367, 0.1977], ["O", 0.6829, 0.3808, 0.8176], ["N", 0.2783, 0.4055, 0.3468], ["Hf", 0.9731, 0.6767, 0.2218], ["Hf", 0.4196, 0.5601, 0.6879], ["Hf", 0.5825, 0.3632, 0.704], ["O", 0.8037, 0.575, 0.522], ["N", 0.062, 0.6218, 0.1087], ["Ba", 0.8574, 0.2272, 0.4884], ["O", 0.7142, 0.4014, 0.116], ["Hf", 0.9092, 0.5093, 0.4305], ["O", 0.7544, 0.7854, 0.6124], ["O", 0.6188, 0.5593, 0.3075], ["O", 0.0105, 0.6245, 0.3735], ["O", 0.0398, 0.1103, 0.5345], ["O", 0.3594, 0.5657, 0.5403], ["O", 0.2288, 0.3633, 0.5759], ["O", 0.3875, 0.8163, 0.5136], ["Ba", 0.2317, 0.6942, 0.4213], ["Ba", 0.1881, 0.8568, 0.1451], ["O", 0.5421, 0.8276, 0.1657], ["Hf", 0.7434, 0.5084, 0.2262], ["N", 0.2079, 0.1345, 0.1616], ["Ba", 0.6272, 0.6623, 0.4974], ["O", 0.2833, 0.5689, 0.7716], ["Ba", 0.9714, 0.7266, 0.9404], ["Ba", 0.7434, 0.8162, 0.1582], ["Hf", 0.9654, 0.0395, 0.6519], ["Ba", 0.8397, 0.4612, 0.702], ["N", 0.9693, 0.2067, 0.0308], ["O", 0.6977, 0.3015, 0.6061], ["N", 0.8315, 0.626, 0.1696], ["O", 0.3152, 0.7153, 0.2516], ["Ba", 0.942, 0.7341, 0.5979], ["O", 0.0432, 0.9048, 0.6601], ["O", 0.3521, 0.0862, 0.624], ["Hf", 0.0696, 0.2143, 0.1561], ["Ba", 0.0071, 0.9805, 0.346], ["O", 0.5253, 0.2179, 0.7295]]}, "structure_after_r2scan": {"lattice_angstrom": [[12.618, -0.41, 0.114], [-0.41, 12.942, 0.068], [0.114, 0.068, 12.61]], "sites_fractional": [["Ba", 0.5012, 0.1118, 0.5382], ["Hf", 0.6508, 0.0553, 0.3144], ["Ba", 0.2178, 0.9443, 0.5571], ["Ba", 0.2932, 0.7103, 0.9137], ["Hf", 0.357, 0.4042, 0.4931], ["Ba", 0.3076, 0.2328, 0.7276], ["Ba", 0.9712, 0.4667, 0.0317], ["Ba", 0.2223, 0.5324, 0.2027], ["N", 0.8091, 0.0425, 0.6051], ["Ba", 0.1746, 0.9672, 0.834], ["N", 0.3325, 0.0018, 0.992], ["O", 0.3546, 0.5671, 0.0457], ["Ba", 0.631, 0.3735, 0.4182], ["Hf", 0.0344, 0.2315, 0.8812], ["N", 0.5726, 0.9255, 0.6744], ["N", 0.9597, 0.1253, 0.7845], ["O", 0.1301, 0.3752, 0.108], ["Ba", 0.3703, 0.2352, 0.2654], ["N", 0.6391, 0.9395, 0.4215], ["Hf", 0.4485, 0.8144, 0.663], ["Ba", 0.6971, 0.7503, 0.8059], ["N", 0.5046, 0.6767, 0.7086], ["Ba", 0.1125, 0.2961, 0.4252], ["O", 0.7354, 0.0377, 0.1837], ["O", 0.5033, 0.0747, 0.2747], ["Hf", 0.279, 0.1386, 0.0276], ["Hf", 0.6979, 0.9268, 0.5698], ["O", 0.6498, 0.1242, 0.9379], ["Ba", 0.7368, 0.168, 0.7552], ["Ba", 0.4228, 0.8812, 0.3339], ["O", 0.0285, 0.3817, 0.8379], ["Ba", 0.4657, 0.0317, 0.8163], ["O", 0.4466, 0.2815, 0.465], ["Ba", 0.2959, 0.4127, 0.9489], ["O", 0.4459, 0.4116, 0.7808], ["O", 0.1318, 0.8232, 0.9463], ["Ba", 0.4871, 0.6432, 0.1748], ["Ba", 0.527, 0.0042, 0.0768], ["O", 0.9899, 0.2139, 0.2702], ["Ba", 0.8262, 0.039, 0.9821], ["O", 0.8763, 0.6506, 0.7791], ["O", 0.782, 0.8474, 0.9681], ["O", 0.3989, 0.2465, 0.0515], ["O", 0.6997, 0.1912, 0.3674], ["N", 0.9828, 0.4167, 0.529], ["O", 0.9907, 0.8401, 0.2076], ["N", 0.8335, 0.43, 0.3176], ["N", 0.1869, 0.1941, 0.9087], ["O", 0.5194, 0.4653, 0.5818], ["O", 0.2112, 0.9158, 0.3634], ["Ba", 0.1319, 0.4701, 0.6743], ["Ba", 0.5897, 0.3115, 0.976], ["O", 0.3432, 0.8539, 0.7666], ["Ba", 0.8091, 0.2504, 0.1871], ["O", 0.6774, 0.3842, 0.8046], ["N", 0.29, 0.4028, 0.356], ["Hf", 0.9807, 0.6868, 0.2251], ["Hf", 0.4125, 0.5453, 0.6977], ["Hf", 0.5747, 0.3574, 0.6928], ["O", 0.8094, 0.5689, 0.5294], ["N", 0.0726, 0.6339, 0.1146], ["Ba", 0.8576, 0.2277, 0.4852], ["O", 0.7186, 0.4106, 0.1071], ["Hf", 0.9145, 0.5119, 0.4317], ["O", 0.7505, 0.7889, 0.598], ["O", 0.626, 0.5561, 0.3049], ["O", 0.0174, 0.6304, 0.3759], ["O", 0.0391, 0.1093, 0.5206], ["O", 0.324, 0.5467, 0.5651], ["O", 0.2402, 0.3375, 0.5811], ["O", 0.3744, 0.8113, 0.5261], ["Ba", 0.2351, 0.6804, 0.4373], ["Ba", 0.1983, 0.8597, 0.135], ["O", 0.5441, 0.832, 0.166], ["Hf", 0.7499, 0.5161, 0.2179], ["N", 0.1891, 0.1292, 0.1653], ["Ba", 0.6309, 0.6456, 0.5029], ["O", 0.2836, 0.5553, 0.7914], ["Ba", 0.9511, 0.7396, 0.958], ["Ba", 0.7455, 0.8262, 0.172], ["Hf", 0.9634, 0.0437, 0.6463], ["Ba", 0.8467, 0.4626, 0.7108], ["N", 0.9589, 0.217, 0.0256], ["O", 0.6979, 0.3136, 0.5972], ["N", 0.8376, 0.6412, 0.1652], ["O", 0.3302, 0.7056, 0.274], ["Ba", 0.9318, 0.7365, 0.6083], ["O", 0.0318, 0.9107, 0.6633], ["O", 0.34, 0.0675, 0.65], ["Hf", 0.0755, 0.2316, 0.1367], ["Ba", 0.0516, 0.0105, 0.3168], ["O", 0.5229, 0.213, 0.7201]]}, "run_times": ["r²SCAN and HSE06 on the channel's crystal in our DFT code (8 atoms): 8 s on 16 vCPUs (Intel Xeon).", "melt, quench and vibrations of the glass with PET-MAD, 6 runs (92 atoms): 1,014 to 1,491 s each on 4 vCPUs (AMD EPYC, Intel Xeon).", "r²SCAN relaxation of the glass in our DFT code, 6 runs (92 atoms): 369 to 1,462 s each on 16 vCPUs (Intel Xeon).", "levels of the glass in our DFT code, once with HSE06 and twice with dielectric-dependent PBE0, 6 runs (92 atoms): 585 to 934 s each on 16 vCPUs (Intel Xeon).", "melt and quench of the insulator on the channel with PET-MAD, 10 runs (270 atoms): 1,152 to 1,790 s each on 16 vCPUs (AMD EPYC, Intel Xeon).", "r²SCAN relaxation of the stack in our DFT code, 10 runs (366 atoms): 453 to 1,149 s each on 16 vCPUs (Intel Xeon)."]}